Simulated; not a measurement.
{"formula": "PbO2", "space_group": "Pbcn", "property": "point defect", "of": {"defect": "interstitial H"}, "method": {"name": "HSE06 supercell at one k-point, with the atoms held where r²SCAN left them after a search in PBEsol, and corrected for its size", "program": "VASP 6.6.1, with our DFT code for the band gap and the permittivities, and pydefect 0.10.1 for the correction", "known_error": "Hydrogen's levels were 0.09 eV from measured ones on average in eight semiconductors; those tests had no host whose gap r²SCAN closes."}, "notes": ["Charges from +1 to −1 were calculated, in a supercell of 48 atoms whose images lie 9.5 Å apart. There, at one mean-value k-point, away from Γ, VASP relaxed ten defect structures with PBEsol, and then, with r²SCAN, the best at each charge that the defect held. A relaxation stops, often at its first step in the second functional, once it is predicted to gain under 4 meV more in the first or 8 meV in the second, and that gain is counted. One that runs out of steps may have up to 50 meV left. The size correction (after Kumagai and Oba) uses a static permittivity of 18 to 23 by axis, from our DFT code's perturbation theory with r²SCAN. That functional gives this crystal next to no gap, so the permittivity is a rough one, from a coarse k-mesh that avoids the points of high symmetry, and with the response to a field in HSE06.", "The values leave out spin–orbit coupling."], "caution": "Some of these results are doubtful; see the notes after them.", "structure": {"cell": {"a": 5.044, "b": 5.949, "c": 5.479}, "sites": [["Pb", "4c", 0, 0.179, 0.25], ["O", "8d", 0.2325, 0.0958, 0.5722]], "relaxed_in": "r²SCAN", "starting_structure": "a measured one from the Crystallography Open Database"}, "values": {"host_band_gap_eV": 0.2, "stable_charges": [1, 0], "further_charges_may_be_stable": true, "transition_levels": [{"charges": "+1/0", "above_valence_band_eV": null, "below_conduction_band_eV": null}]}, "ground_state": {"method": "r²SCAN", "program": "our DFT code", "energy_above_hull_meV_per_atom": 0, "magnetic_order": "none"}, "notes_on_the_results": {"notes": ["VASP then ran HSE06 on two of the defect's structures and on the perfect cell, with the atoms held. Those are the states that were stable in r²SCAN or might become so, and the hybrid hasn't tested any other charge. The valence-band top is the perfect cell's highest level, moved by r²SCAN's step from its k-point to the true top, and the gap of 0.2 eV is HSE06's by our DFT code.", "As the Fermi level rises through the gap, the defect's charge goes from +1 to 0. (+1/0) isn't settled: at a charge of 0, no state was found that holds its electron, but with a calculated band mass of 3.9 free-electron masses that would be bound too tightly for a hydrogen-like model. It isn't known whether the defect can turn negative.", "Counting from the valence-band top, the study from r²SCAN's energies, in the same gap, has (+1/0) not settled.", "At a charge of +1, it has 1 O at 1.04 Å.", "In HSE06 some of the charge is in a band at a charge of 0, so that state is left out.", "These further numbers aren't settled. A state at a charge of 0 isn't counted, since some of the charge is in a band. If it is counted, then by HSE06's own states, at +1 and 0, (+1/0) lies 1.69 eV inside the conduction band. The energy of so spread an electron depends on the cell. At its one k-point, the perfect crystal's lowest empty level lies 1.94 eV above the conduction-band bottom, and the electron gains up to 0.20 eV by exchange with itself.", "With so narrow a gap in r²SCAN the bands are far from parabolic, so the band mass is rough, and so is a shallow level's depth. Only the nearest neighbours are listed, so longer bonds may be left out.", "In r²SCAN the crystal's bands meet or nearly do, so its step to the valence-band top is rough.", "Another form of this crystal is 2 meV per atom lower, so this one may be unstable to a distortion that this supercell can't hold.", "The remaining notes are on the crystal's structure and ground state.", "The ground state's bands, in r²SCAN, touch or overlap only slightly, and that functional can close a real gap."]}, "run_times": {"this_property": ["Our DFT code, r²SCAN single point (12 atoms, 54 k-points): 4 s on 4 vCPUs (AMD EPYC 9R45).", "Our DFT code, HSE06 single point with band energies, 3 runs (12 atoms, 108 k-points, bands at 4 k-points): 75 to 94 s each on 16 vCPUs (AMD EPYC), summing to 4.3 min.", "Our DFT code, r²SCAN single point with band energies (12 atoms, 108 k-points, bands at 4 k-points): 5 s on 4 vCPUs (AMD EPYC 9R45).", "Our DFT code, r²SCAN DFPT permittivity and Born charges with their ground state, stopped by an error (12 atoms, 54 k-points): 2.1 min on 16 vCPUs (AMD EPYC).", "Our DFT code, HSE06 DFPT permittivity and Born charges with their ground state (12 atoms, 54 k-points): 6.7 min on 16 vCPUs (Intel Xeon 6975P-C).", "Our DFT code, r²SCAN DFPT Γ-point phonons with their ground state (12 atoms, 54 k-points): 12 min on 16 vCPUs (Intel Xeon).", "pydefect, finite-size charge corrections, 11 runs: 2 s each on 4 vCPUs, summing to 22 s.", "Its runs, timed or not, include those on the perfect crystal, and the semilocal search for the defect's structures."]}}